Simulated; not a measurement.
{"formula": "MgHfIn2", "space_group": "P4/mmm", "property": "Bader charges", "method": {"name": "r²SCAN, with Bader's analysis of the density", "program": "our DFT code", "known_error": "In our tests on over 100 crystals, our DFT code's and VASP's mean charges of an element differed by 0.01 e in the median, and by about 0.3 e at most, in perchlorates, where our DFT code's match a calculation with all the electrons."}, "notes": ["A Bader charge is not an oxidation state: in a salt it's usually smaller, and in an alloy it also counts how the atoms share the space.", "Our own script averages the atoms' charges, and gives any maximum of the density on a bond between two like atoms of a non-metal or metalloid to those atoms.", "Electrons between the atoms, as in an electride, count as an atom's unless the density has a maximum there.", "The values leave out spin–orbit coupling."], "values": {"mean_charges_e": {"Mg": 1.5, "Hf": 0.73, "In": -1.11}, "mean_basin_volumes_Å3": {"Mg": 6.6, "Hf": 20.8, "In": 28.6}}, "structure": {"cell": {"a": 4.438, "c": 4.291}, "sites": [["Mg", "1a", 0, 0, 0], ["Hf", "1c", 0.5, 0.5, 0], ["In", "2e", 0, 0.5, 0.5]], "relaxed_in": "r²SCAN", "starting_structure": "a calculated one from the Alexandria database"}, "ground_state": {"method": "r²SCAN", "program": "our DFT code", "energy_above_hull_meV_per_atom": 6, "magnetic_order": "none"}, "run_times": {"this_property": ["Our DFT code, r²SCAN single point with Bader charges (4 atoms, 2,420 k-points): 23 s on 4 vCPUs (AMD EPYC)."]}}